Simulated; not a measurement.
{"formula": "Sr5Cu", "space_group": "Cm", "property": "orbital make-up of the electronic states", "method": {"name": "r²SCAN, with Löwdin's projections of the states", "program": "our DFT code", "known_error": "In our tests on 61 crystals, our DFT code and VASP agreed within 0.05 eV on a centre and 1 point on a share nine times in ten, but another choice of orbitals often changes a share by 10 to 60% of itself, and typically moves a centre by 0.1 eV, or by 0.3 for an early metal's d and 0.7 for a metal's p."}, "notes": ["Our DFT code projects the states on free atoms' orbitals, made orthogonal by Löwdin's method, and our own script averages over energy, so counts and shares are approximate.", "The remaining notes are on the crystal's structure and ground state.", "r²SCAN can give a metal moments that are too large, or that the real one lacks, and can choose the wrong order."], "caution": "Some of these results are doubtful; see the notes after them.", "values": {"filled_shells": null, "shares_at_the_fermi_level_percent": null}, "structure": {"cell": {"a": 14.133, "b": 4.175, "c": 9.911, "beta": 103.45}, "sites": [["Sr", "2a", 0, 0, 0], ["Sr", "2a", 0.0844, 0, 0.4229], ["Sr", "2a", 0.2993, 0, 0.2139], ["Sr", "2a", 0.3936, 0, 0.6221], ["Sr", "2a", 0.7, 0, 0.7953], ["Cu", "2a", 0.7543, 0, 0.4479]], "relaxed_in": "r²SCAN", "starting_structure": "a calculated one from the Alexandria database"}, "ground_state": {"method": "r²SCAN", "program": "our DFT code", "energy_above_hull_meV_per_atom": 69, "magnetic_order": "ferromagnetic", "kind_of_order_is_decided_in_this_method": false}, "notes_on_the_results": {"notes": ["A run for this analysis departs from the ground state's: a moment differs by 0.63 μB. So one of the two isn't converged, or they are in different states. For that reason its figures, which follow, don't count as the crystal's values. Filled states per atom, of the shells that this analysis covers, with their centre, and in brackets their mean energies around the 10% and the 90% mark: Cu 3d, 9.9 electrons at −2.79 eV (−2.89 to −2.70). Energies are from the Fermi level, and states are counted down to −12 eV. A shell may have gaps between its marks, and a little weight in a distant band can pull either one far out.", "A run for this analysis departs from the ground state's: a moment differs by 0.63 μB. So one of the two isn't converged, or they are in different states. For that reason its figures, which follow, don't count as the crystal's values. States at the Fermi level, per eV and per atom of each element: Sr 4d 0.579 and Cu 3d 0.024. So the states there are 76% Sr 4d, 1% Cu 3d and 23% in other orbitals. The d shell of Sr is wide enough to take in part of its neighbours' states, so its share can be too high. All the states, of both spins, per eV and atom: 0.634 at the Fermi level. Below it they average 0.958 over 0.3 eV and 0.718 over 1.5 eV, and above it 0.972 and 1.352. Within 1.5 eV of the Fermi level, and averaged over about 0.1 eV, that density is highest (1.73) at +0.75 eV. It is lowest (0.55) at the lower end of that range.", "The remaining notes are on the crystal's structure and ground state.", "The magnetic order is undecided, since no order with opposed spins was tried."]}, "run_times": {"this_property": ["Our DFT code, r²SCAN single point with density of states, 8 runs (6 atoms, 2,023-point k-mesh for the density of states, spin-polarised): from 5.3 min (324 k-points) to 18 min (1,176 k-points) on 16 vCPUs (AMD EPYC), summing to 1.7 h.", "Of these, the runs added for the analysis of the shells (methods run: r²SCAN) used 13 vCPU-hours.", "Of these, the runs added for the analysis of the Fermi level (methods run: r²SCAN) used 14 vCPU-hours.", "A calculation may also rest on runs that weren't added for it."]}}